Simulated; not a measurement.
{"material": "amorphous Pr₀.₇Zr₀.₃O₁N₀.₄₃ on GaN", "family": "amorphous insulators on GaN and silicon carbide", "design": {"channel": "GaN", "host": "Pr", "guest": "Zr", "share": 0.3, "nitrogen": 0.3}, "what": "one cell of amorphous Pr₀.₇Zr₀.₃O₁N₀.₄₃", "formula": "Pr28Zr12N18O39", "method": "Quenched from the melt with the learned potential PET-MAD, which also gave the vibrations, and relaxed with its cell in r²SCAN (our DFT code). The gap with vibrations is from one snapshot, so its difference from the gap at rest is noisy. A gap is at Γ. It passes over one filled level for every 20 anions, and up to as many empty ones that are spread over fewer than ten atoms. The optical permittivity is from r²SCAN in VASP.", "check_against_measurements": {"summary": "Barriers for holes were compared with 18 photoemission values from three groups, mostly of simple oxides on GaN. A change of insulator within one group's values was 0.63 eV off, against 1.03 eV for predicting no change, but among the metal oxides alone it was hardly better than predicting no change. Barriers for electrons failed the same check (1.6 eV off, no better than no change), and oxynitrides, the interface's own dipole and the other properties are unchecked.", "properties": {"barrier for holes": {"bar": "missed, with an error in a change of 0.63 eV, where 0.5 was allowed and predicting no change gives 1.03", "least_change_taken_as_resolved": "0.65 eV"}}, "failed": {"barrier for electrons": "an error in a change of 1.63 eV, against a bar of 0.50 and 1.60 for predicting no change"}}, "known_limit": "Against 12 measured cases on GaN and SiC, ten of this method's conduction edges were within about 0.8 eV, as often high as low. MgO's was about 3 eV too low, and that of an oxide of Al and Ti 1.5 eV too high. So a change in the barrier for electrons between insulators was no better than predicting none. Where our DFT code holds a lanthanide's 4f shell in the core, it uses pslibrary's PAW files with an added f projector. That projector was set by agreement with VASP, so a repeat in VASP isn't wholly independent.", "caveats": ["The learned potential treated Pr as La. DFT has Pr with its 4f shell in the core, so the edges leave out any 4f levels.", "By our own rule, a cell is partly crystallised if its cations' strongest Bragg peak is over half a perfect crystal's. Glassy ones have 0.15 to 0.4 of it, and some lie between.", "The hybrid's gaps of these glasses can miss those of real films by about 2 eV either way. Silica's is 9.9 eV against a measured 8.9 (Afanas'ev and Stesmans, 2000), and MgO's barriers on GaN are 2.3 eV for holes and 0.1 for electrons, against a measured 1.2 and 2.8 (Supardan and colleagues, 2019)."], "quench_ps": 14.1, "partly_crystallised": false, "density_g_cm3": 5.749, "optical_permittivity_zz": 4.979, "gap_ev": {"r2scan": 2.455, "hse06": 3.15, "dielectric_dependent_pbe0": 3.53, "dielectric_dependent_pbe0_with_vibrations": 3.386}, "cations": {"Pr": {"anions_around": 6.143, "median_bond_angstrom": 2.466}, "Zr": {"anions_around": 5.0, "median_bond_angstrom": 2.091}}, "largest_force_left_ev_angstrom": 0.023, "structure_from_learned_potential": {"lattice_angstrom": [[12.016, 0.0, 0.0], [0.0, 12.016, 0.0], [0.0, 0.0, 12.016]], "sites_fractional": [["O", 0.4586, 0.7663, 0.2247], ["Zr", 0.6262, 0.1123, 0.336], ["N", 0.6518, 0.1564, 0.7582], ["O", 0.4025, 0.31, 0.0706], ["Pr", 0.7883, 0.0134, 0.6472], ["Zr", 0.2402, 0.5082, 0.3152], ["N", 0.0309, 0.5813, 0.6698], ["Pr", 0.9882, 0.7747, 0.6755], ["O", 0.5854, 0.5295, 0.2852], ["N", 0.2163, 0.9304, 0.0893], ["Pr", 0.2778, 0.7491, 0.1479], ["O", 0.3721, 0.2192, 0.8311], ["Zr", 0.115, 0.9083, 0.4617], ["O", 0.9915, 0.2148, 0.5213], ["N", 0.9113, 0.1152, 0.7633], ["Pr", 0.362, 0.7772, 0.566], ["Pr", 0.7819, 0.7854, 0.9161], ["Pr", 0.8329, 0.2603, 0.4363], ["N", 0.7437, 0.2961, 0.9423], ["Pr", 0.247, 0.1556, 0.9767], ["O", 0.3245, 0.3493, 0.3625], ["O", 0.4647, 0.1348, 0.2956], ["Zr", 0.8159, 0.2586, 0.7839], ["Pr", 0.3731, 0.0403, 0.7303], ["N", 0.4789, 0.6714, 0.697], ["O", 0.4455, 0.1813, 0.59], ["O", 0.852, 0.6946, 0.5313], ["O", 0.3385, 0.8457, 0.7508], ["N", 0.681, 0.2574, 0.2679], ["Zr", 0.0449, 0.3168, 0.1166], ["Zr", 0.4862, 0.7975, 0.8297], ["N", 0.6855, 0.004, 0.221], ["Pr", 0.855, 0.494, 0.6175], ["N", 0.1567, 0.7471, 0.5367], ["N", 0.9065, 0.4053, 0.807], ["N", 0.9305, 0.4373, 0.0888], ["O", 0.2373, 0.4886, 0.717], ["O", 0.579, 0.124, 0.0173], ["O", 0.6091, 0.6802, 0.8844], ["Zr", 0.4842, 0.648, 0.3397], ["Pr", 0.3356, 0.1198, 0.4393], ["Pr", 0.7531, 0.159, 0.0903], ["Pr", 0.0726, 0.496, 0.8399], ["N", 0.5964, 0.9011, 0.7433], ["O", 0.4629, 0.9608, 0.9169], ["N", 0.1261, 0.4881, 0.4436], ["Zr", 0.8224, 0.4537, 0.9591], ["O", 0.1443, 0.6336, 0.2453], ["Pr", 0.7735, 0.4733, 0.2419], ["Pr", 0.5311, 0.9367, 0.1131], ["N", 0.765, 0.3142, 0.6213], ["O", 0.1729, 0.6327, 0.9949], ["O", 0.3438, 0.6094, 0.4229], ["O", 0.6937, 0.5064, 0.0597], ["O", 0.8654, 0.6509, 0.2387], ["O", 0.169, 0.3946, 0.1995], ["O", 0.7013, 0.5764, 0.6977], ["Pr", 0.1167, 0.2875, 0.4024], ["Pr", 0.9865, 0.6504, 0.3936], ["O", 0.9259, 0.8514, 0.0854], ["N", 0.6852, 0.1208, 0.4997], ["O", 0.541, 0.7464, 0.458], ["Pr", 0.0805, 0.1197, 0.6636], ["O", 0.8135, 0.8347, 0.7225], ["O", 0.1612, 0.0551, 0.3689], ["Zr", 0.6209, 0.0279, 0.8685], ["O", 0.2208, 0.2241, 0.569], ["Pr", 0.9641, 0.0112, 0.9239], ["Zr", 0.5539, 0.5477, 0.7717], ["O", 0.1582, 0.3416, 0.971], ["Zr", 0.1698, 0.5734, 0.583], ["O", 0.2969, 0.9618, 0.5422], ["O", 0.0054, 0.956, 0.5795], ["O", 0.5297, 0.3818, 0.7089], ["Pr", 0.8053, 0.8425, 0.2271], ["N", 0.1964, 0.045, 0.8284], ["Pr", 0.549, 0.6289, 0.0642], ["N", 0.0187, 0.8567, 0.3357], ["Pr", 0.4748, 0.3376, 0.2445], ["O", 0.4024, 0.7501, 0.9871], ["O", 0.8618, 0.4561, 0.4138], ["O", 0.9848, 0.2462, 0.2605], ["O", 0.8941, 0.618, 0.9315], ["Pr", 0.3413, 0.3332, 0.6748], ["Pr", 0.2123, 0.852, 0.9013], ["Pr", 0.539, 0.2964, 0.9196], ["Pr", 0.0003, 0.6538, 0.0895], ["O", 0.3726, 0.5459, 0.1927], ["Pr", 0.0737, 0.9983, 0.1999], ["O", 0.4717, 0.4913, 0.9189], ["O", 0.0245, 0.8401, 0.8565], ["O", 0.0447, 0.1486, 0.0528], ["Zr", 0.6118, 0.2359, 0.6188], ["Pr", 0.6729, 0.7442, 0.6079], ["O", 0.664, 0.7911, 0.0913], ["Pr", 0.2971, 0.4679, 0.0224], ["N", 0.7642, 0.989, 0.946]]}, "structure_after_r2scan": {"lattice_angstrom": [[12.497, -0.006, -0.047], [-0.006, 11.597, 0.078], [-0.047, 0.078, 11.791]], "sites_fractional": [["O", 0.4592, 0.7696, 0.2124], ["Zr", 0.6327, 0.1241, 0.3426], ["N", 0.6402, 0.1555, 0.7625], ["O", 0.3837, 0.2989, 0.049], ["Pr", 0.7678, 0.0104, 0.6765], ["Zr", 0.2414, 0.4998, 0.3121], ["N", 0.0252, 0.5862, 0.6698], ["Pr", 0.9748, 0.7843, 0.6647], ["O", 0.5804, 0.5327, 0.2616], ["N", 0.1795, 0.8937, 0.0777], ["Pr", 0.2849, 0.7386, 0.1374], ["O", 0.3543, 0.2323, 0.808], ["Zr", 0.1342, 0.9106, 0.4675], ["O", 0.9933, 0.2543, 0.5364], ["N", 0.8977, 0.1212, 0.7708], ["Pr", 0.3682, 0.7688, 0.561], ["Pr", 0.7774, 0.7651, 0.9298], ["Pr", 0.8361, 0.2594, 0.4453], ["N", 0.7168, 0.3185, 0.9353], ["Pr", 0.2338, 0.1798, 0.9635], ["O", 0.3329, 0.3299, 0.3483], ["O", 0.481, 0.1027, 0.2789], ["Zr", 0.8011, 0.2672, 0.7853], ["Pr", 0.3411, 0.0532, 0.7007], ["N", 0.4838, 0.6621, 0.6922], ["O", 0.4511, 0.1915, 0.5642], ["O", 0.8511, 0.7037, 0.5214], ["O", 0.3412, 0.8532, 0.7478], ["N", 0.678, 0.2781, 0.2687], ["Zr", 0.0333, 0.3035, 0.1272], ["Zr", 0.48, 0.7936, 0.8254], ["N", 0.7106, 0.0212, 0.2378], ["Pr", 0.8555, 0.4998, 0.6162], ["N", 0.1685, 0.7478, 0.5482], ["N", 0.8979, 0.4084, 0.8137], ["N", 0.8848, 0.3721, 0.1078], ["O", 0.2392, 0.4919, 0.7431], ["O", 0.582, 0.1232, 0.0242], ["O", 0.6093, 0.6857, 0.8835], ["Zr", 0.4901, 0.6537, 0.334], ["Pr", 0.3488, 0.1221, 0.4136], ["Pr", 0.7528, 0.1881, 0.0992], ["Pr", 0.0569, 0.5083, 0.8564], ["N", 0.5854, 0.9022, 0.7398], ["O", 0.4981, 0.9116, 0.9583], ["N", 0.1583, 0.4769, 0.4608], ["Zr", 0.8198, 0.4538, 0.9686], ["O", 0.1515, 0.6316, 0.2446], ["Pr", 0.7709, 0.4864, 0.2435], ["Pr", 0.5503, 0.9482, 0.1443], ["N", 0.7556, 0.3217, 0.6205], ["O", 0.1675, 0.6343, 0.9863], ["O", 0.3537, 0.6144, 0.406], ["O", 0.72, 0.5567, 0.0555], ["O", 0.8909, 0.6533, 0.2343], ["O", 0.1402, 0.3836, 0.2296], ["O", 0.7046, 0.575, 0.6996], ["Pr", 0.1201, 0.2712, 0.4056], ["Pr", 0.0009, 0.6452, 0.3929], ["O", 0.9244, 0.887, 0.1036], ["N", 0.6908, 0.1164, 0.5073], ["O", 0.5462, 0.7519, 0.4526], ["Pr", 0.0629, 0.136, 0.6774], ["O", 0.8058, 0.8181, 0.7319], ["O", 0.1745, 0.0623, 0.3621], ["Zr", 0.6157, 0.0156, 0.8814], ["O", 0.2304, 0.1972, 0.5768], ["Pr", 0.959, 0.0052, 0.9302], ["Zr", 0.5646, 0.5402, 0.7724], ["O", 0.1446, 0.3584, 0.9775], ["Zr", 0.1677, 0.5749, 0.6037], ["O", 0.3124, 0.9538, 0.5181], ["O", 0.0312, 0.9661, 0.5835], ["O", 0.5226, 0.3801, 0.7032], ["Pr", 0.8117, 0.8458, 0.2484], ["N", 0.1853, 0.0482, 0.8199], ["Pr", 0.5513, 0.6351, 0.0652], ["N", 0.0308, 0.8527, 0.3473], ["Pr", 0.4677, 0.3438, 0.2168], ["O", 0.3819, 0.7019, 0.9665], ["O", 0.8674, 0.4582, 0.4142], ["O", 0.9925, 0.2047, 0.2666], ["O", 0.9191, 0.6148, 0.9557], ["Pr", 0.3422, 0.346, 0.6452], ["Pr", 0.1989, 0.8444, 0.8829], ["Pr", 0.5261, 0.2824, 0.9043], ["Pr", 0.0217, 0.7081, 0.0926], ["O", 0.3658, 0.5277, 0.1732], ["Pr", 0.07, 0.0012, 0.2063], ["O", 0.494, 0.4832, 0.9263], ["O", 0.0144, 0.8291, 0.8601], ["O", 0.0519, 0.1461, 0.048], ["Zr", 0.6089, 0.2348, 0.6151], ["Pr", 0.6681, 0.7465, 0.6122], ["O", 0.6752, 0.7916, 0.1214], ["Pr", 0.3085, 0.4903, 0.975], ["N", 0.763, 0.9756, 0.9271]]}, "run_times": ["r²SCAN and HSE06 on the channel's crystal in our DFT code (4 atoms): 11 s on 16 vCPUs (Intel Xeon).", "melt, quench and vibrations of the glass with PET-MAD, 6 runs (97 atoms): 1,571 to 1,630 s each on 4 vCPUs (AMD EPYC).", "r²SCAN relaxation of the glass in our DFT code, 6 runs (97 atoms): 340 to 2,204 s each on 16 vCPUs (AMD EPYC, Intel Xeon).", "levels of the glass in our DFT code, once with HSE06 and twice with dielectric-dependent PBE0, 6 runs (97 atoms): 282 to 773 s each on 16 vCPUs (AMD EPYC, Intel Xeon).", "melt and quench of the insulator on the channel with PET-MAD, 10 runs (273 atoms): 1,049 to 1,931 s each on 16 vCPUs (AMD EPYC).", "r²SCAN relaxation of the stack in our DFT code, 10 runs (363 atoms): 423 to 1,764 s each on 16 vCPUs (AMD EPYC, Intel Xeon)."]}